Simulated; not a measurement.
{"formula": "CsZnNpSe3", "space_group": "Cmcm", "property": "relaxed structure and formation energy", "method": {"name": "r²SCAN+rVV10", "program": "dft", "known_error": "On compounds of Pa to Cm in our tests, with or without rVV10, it missed over 50 measured formation enthalpies by 0.07 to 0.08 eV per atom and 147 volumes by 2.2% on average."}, "notes": ["A learned potential took the relaxation's first steps, and DFT finished it. No distortion of lower symmetry was looked for, except any that an order of spins or orbitals brings, so the crystal may be unstable against one.", "The values with spin–orbit coupling rest on a further run, with no atom moved and the spins started along c. All the others leave it out. With Pa to Cm we haven't tested the coupling's effect on the formation energy against measurement, and it can differ much between functionals and between programs.", "The hull is built from a list of measured and predicted phases of these elements, in the same method. Most of those were relaxed by a learned potential and then loosely by DFT, which in a few left the potential's cell as it was.", "In our tests the cohesive energies of Th to Cm missed by up to 1 eV per atom.", "A label such as Se1 counts that element's sites, in the structure's order.", "The formation energy is relative to bcc Cs, hcp Zn, α-Np and trigonal Se.", "Our list of phases has no other structure of this formula, so none was compared.", "A partly filled 5f shell has several states in r²SCAN, and a calculation can end in one that is up to 0.1 eV per atom above the lowest, with another gap and another ranking of the magnetic orders.", "The moments on neptunium are the spins alone, without the orbital moment, which opposes the spin and is usually as large or larger. The real moments on neptunium, and their order, may be quite different, or they may vanish.", "Neptunium has no stable isotope, so this crystal is radioactive.", "With spin–orbit coupling a gap in r²SCAN+rVV10 is usually too narrow, so it needn't be nearer the real one than the gap without.", "r²SCAN+rVV10 can choose the wrong magnetic order, or give one to a crystal that really has none."], "caution": "Some of these results are doubtful; see the notes after them.", "structure": {"cell": {"a": 4.226, "b": 15.729, "c": 11.192}, "sites": [["Cs", "4c", 0, 0.2598, 0.25], ["Zn", "4c", 0, 0.5414, 0.25], ["Np", "4a", 0, 0, 0], ["Se", "4c", 0, 0.9458, 0.25], ["Se", "8f", 0, 0.3785, 0.5646]], "relaxed_in": "r²SCAN+rVV10", "before_relaxation": {"source": "a calculated one from the Alexandria database", "space_group": "Cmcm", "cell": {"a": 4.241, "b": 16.247, "c": 11.126}, "sites": [["Cs", "4c", 0, 0.2568, 0.25], ["Zn", "4c", 0, 0.5361, 0.25], ["Np", "4a", 0, 0, 0], ["Se", "4c", 0, 0.944, 0.25], ["Se", "8f", 0, 0.3835, 0.5627]]}}, "values": {"formation_energy_eV_per_atom": -1.494, "energy_above_hull_meV_per_atom": 0, "cohesive_energy_eV_per_atom": 4.07, "band_gap_eV": 0.9, "gap_is_direct": true, "least_direct_gap_eV": 0.9, "density_g_per_cm3": 6.0, "volume_Å3_per_atom": 31.0, "magnetic_order": "ferromagnetic", "kind_of_order_is_decided_in_this_method": false, "net_moment_μB_per_formula_unit": 4.0, "formation_energy_with_spin_orbit_eV_per_atom": -1.458, "band_gap_with_spin_orbit_eV": 0.72, "dimensions_of_bonding": 3, "is_polar": false, "nearest_neighbours_Å": {"Zn–Se": 2.43, "Np–Se": 2.93, "Cs–Se": 3.61}, "neighbours": {"Cs": "8 Se (2 at 3.61, 4 at 3.67 and 2 at 3.99 Å)", "Zn": "4 Se (2 at 2.43 and 2 at 2.59 Å) [ZnSe₄ tetrahedron, angles 108 to 117°]", "Np": "6 Se (2 at 2.93 and 4 at 2.94 Å) [NpSe₆ octahedron]", "Se1": "2 Zn at 2.59 Å (109° apart), 2 Np at 2.93 Å and 2 Cs at 3.61 Å", "Se2": "1 Zn at 2.43 Å, 2 Np at 2.94 Å and 3 Cs (2 at 3.67 and 1 at 3.99 Å)"}, "shortest_distances_of_other_pairs_Å": {"Zn–Np": 3.57}, "lowest_mixture_of_other_formulas": [{"formula": "CsNpSe2", "space_group": "P6_3/mmc", "share_of_atoms": 0.667, "formation_energy_eV_per_atom": -1.803, "structure_is_from": "Alexandria"}, {"formula": "ZnSe", "space_group": "F-43m", "share_of_atoms": 0.333, "formation_energy_eV_per_atom": -0.828, "structure_is_from": "the Materials Project"}], "energy_above_that_mixture_meV_per_atom": -16}, "notes_on_the_results": {"notes": ["Through its 4 Se, Zn shares edges with 4 Np, and corners with 2 Zn (Zn–Se–Zn 109°). Through its 6 Se, Np shares edges with 4 Zn and 2 Np, and corners with 2 Np (Np–Se–Np 146°). That count leaves out Cs.", "The magnetic order is undecided, since the lowest states are too close to rank with confidence.", "The band gap is direct, at Γ. Both edges of the gap belong to the majority spin. The conduction bands are as low at the zone-boundary point k = (0, 1, 0), to within 0.01 eV. r²SCAN puts the filled 5f levels of neptunium too high and the empty ones too low, so the real gap may be much wider than r²SCAN's. Here k is in the reciprocal axes of the conventional cell."]}, "run_times": {"relaxation_and_ground_state": ["The learned potential PET-OMat, first guess at the structure, which DFT may not use (12 atoms): 6 s on 4 vCPUs (AMD EPYC).", "r²SCAN+rVV10 single point (12 atoms, 24 k-points, spin-polarised): 2.8 min on 4 vCPUs (Intel Xeon).", "r²SCAN+rVV10 single point, 17 runs (spin-polarised): from 20 s (12 atoms, 81 k-points, light settings) to 4.4 min (24 atoms, 80 k-points) on 16 vCPUs (Intel Xeon), summing to 30 min.", "r²SCAN+rVV10 relaxation (12 atoms, 81 k-points, spin-polarised, 8 steps): 4.3 min on 16 vCPUs (Intel Xeon).", "r²SCAN+rVV10 single point with band energies, 3 runs (12 atoms, spin-polarised): from 28 s (48 k-points, bands at 8 k-points) to 1.9 min (160 k-points, bands at 71 k-points) on 16 vCPUs (Intel Xeon), summing to 3.7 min.", "r²SCAN+rVV10+SOC single point with band energies, 2 runs (12 atoms, 48 k-points): 6.9 min (bands at 8 k-points) and 13 min (with a search for the band edges over many further k-points) on 16 vCPUs (Intel Xeon).", "Together these used 16 vCPU-hours."]}}